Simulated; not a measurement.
{"formula": "YRh2GeSi", "space_group": "P4/nmm", "property": "relaxed structure and formation energy", "method": {"name": "r²SCAN", "program": "dft", "known_error": "On alloys and other crystals with few anions or none in our tests, it missed measured formation enthalpies by 0.05 eV per atom and volumes by 1.5% on average. Its competing phases and elements may have used any of our builds. Put on one zero, their energies agreed within 0.13 meV per atom in nine of ten, but about one magnetic run in fifty ended in another state."}, "notes": ["A learned potential took the relaxation's first steps, and DFT finished it. No distortion of lower symmetry was looked for, except any that an order of spins or orbitals brings, so the crystal may be unstable against one.", "The hull is built from a list of measured and predicted phases of these elements, in the same method. Most of those were relaxed by a learned potential and then loosely by DFT, which in a few left the potential's cell as it was.", "In our tests the cohesive energies of 22 transition metals missed by 0.4 eV per atom on average, and a compound carries its elements' errors in proportion.", "The states at the Fermi level are averaged over about 0.1 eV.", "A label such as Rh1 counts that element's sites, in the structure's order.", "The formation energy is relative to hcp Y (ferromagnetic in r²SCAN, unlike the real metal; the moments lower that metal by about 40 meV per Y atom), fcc Rh, diamond Ge and diamond Si."], "values": {"formation_energy_eV_per_atom": -1.03, "energy_above_hull_meV_per_atom": 51, "cohesive_energy_eV_per_atom": 5.74, "band_gap_eV": 0.0, "states_at_fermi_level_per_eV_per_atom": 0.5, "unenhanced_sommerfeld_coefficient_mJ_per_K2_per_mol_of_atoms": 1.19, "density_g_per_cm3": 7.77, "volume_Å3_per_atom": 16.91, "magnetic_order": "none", "dimensions_of_bonding": 3, "is_polar": false, "nearest_neighbours_Å": {"Rh–Si": 2.33, "Rh–Ge": 2.47, "Y–Rh": 3.12}, "neighbours": {"Y": "8 Rh (4 at 3.12 and 4 at 3.24 Å), 4 Si at 3.18 Å and 4 Ge at 3.20 Å [1 more Si at 3.73 Å]", "Rh1": "4 Si at 2.41 Å, 4 Rh at 2.93 Å and 4 Y at 3.24 Å", "Rh2": "1 Si at 2.33 Å, 4 Ge at 2.47 Å and 4 Y at 3.12 Å", "Ge": "4 Rh at 2.47 Å, 4 Ge at 2.93 Å and 4 Y at 3.20 Å [distorted cuboctahedron]", "Si": "5 Rh (1 at 2.33 and 4 at 2.41 Å) and 4 Y at 3.18 Å [1 more Y at 3.73 Å]"}, "shortest_distances_of_other_pairs_Å": {"Si–Si": 3.84}, "lowest_mixture_of_other_formulas": [{"formula": "YRh2Ge2", "space_group": "I4/mmm", "share_of_atoms": 0.5, "formation_energy_eV_per_atom": -0.955, "structure_is_from": "the Materials Project"}, {"formula": "YRh2Si2", "space_group": "I4/mmm", "share_of_atoms": 0.5, "formation_energy_eV_per_atom": -1.194, "structure_is_from": "the Materials Project"}], "energy_above_that_mixture_meV_per_atom": 44}, "structure": {"origin_choice": 2, "cell": {"a": 4.142, "c": 9.854}, "sites": [["Y", "2c", 0.25, 0.25, 0.2523], ["Rh", "2a", 0.75, 0.25, 0], ["Rh", "2c", 0.25, 0.25, 0.6373], ["Ge", "2b", 0.75, 0.25, 0.5], ["Si", "2c", 0.25, 0.25, 0.874]], "relaxed_in": "r²SCAN", "before_relaxation": {"source": "a calculated one from the Open Quantum Materials Database", "space_group": "P4/nmm", "origin_choice": 2, "cell": {"a": 4.164, "c": 9.958}, "sites": [["Y", "2c", 0.25, 0.25, 0.2511], ["Rh", "2a", 0.75, 0.25, 0], ["Rh", "2c", 0.25, 0.25, 0.6385], ["Ge", "2b", 0.75, 0.25, 0.5], ["Si", "2c", 0.25, 0.25, 0.8738]]}}, "notes_on_the_results": {"notes": ["The crystal lies 51 meV per atom above another structure of this formula, one built by analogy with a form of CeRh₂GeSi, in space group I4mm. That structure has a formation energy of −1.081 eV per atom and 16.8 Å³ per atom, and is listed with 5 atoms in its primitive cell. On its own mesh of k-points, that structure's gap is zero in r²SCAN.", "No lower state came from starting with parallel or opposed spins."]}, "run_times": {"relaxation_and_ground_state": ["The learned potential PET-MAD, first guess at the structure, which DFT may not use (10 atoms): 9 s on 4 vCPUs (AMD EPYC).", "r²SCAN single point, 11 runs: from 8 s (10 atoms, 196 k-points, light settings) to 35 s (10 atoms, 196 k-points, spin-polarised, light settings) on 4 vCPUs (Intel Xeon), summing to 3.1 min.", "r²SCAN single point, 2 runs (20 atoms, spin-polarised, light settings): 19 s (108 k-points) and 41 s (128 k-points) on 16 vCPUs (Intel Xeon).", "r²SCAN relaxation, 2 runs (10 atoms): 10 s (256 k-points, 5 steps) and 12 s (576 k-points, 6 steps) on 16 vCPUs (Intel Xeon).", "r²SCAN single point with band energies (10 atoms, 256 k-points, bands at 144 k-points): 9 s on 16 vCPUs (Intel Xeon).", "Together these used 37 vCPU-minutes."]}}